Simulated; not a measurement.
{"subject": "Segregation of C in place of Si to the coincidence interface of C54 TiSi2(001) with two sheets of graphene", "series": ["Guests in place of Si at the coincidence interface of C54 TiSi2(001) with two sheets of graphene, in which the guest changes", "C in place of Si at the interfaces of TiSi2 (C54), in which the other material or the faces that meet changes"], "method": "Plane-wave PAW r²SCAN+rVV10, at a cutoff of 390 eV, with no spin–orbit coupling, zero-point energy or entropy. The periodic cell has 111 sites and one guest for every 0.59 nm² of the interface, 8.2 Å from its images. Its size is fixed, and its second interface, whose atoms are held, is 16.0 Å away across the TiSi2. The learned potential PET-MAD proposed forms at the interface from 84 starts. r²SCAN+rVV10 relaxed 8 of those forms, mostly the likeliest to be lowest. The perfect crystal, in a cell of 96 sites, was searched likewise. Throughout, the perfect crystal included, the guest replaces one Si atom. It may prefer another sort of site, which isn't compared here. A guest beside a vacancy wasn't tried, and a large one may lie lower there. Nor was it tried on the sites of the C or inside that, where it may lie lower. Relaxations ran to 0.015 eV/Å, looser than the program's default, on 6 k-points with a Gaussian smearing of 0.25 eV. Each energy is a single point on 41 k-points, at a smearing of 0.15 eV, with a search for lower electronic states, extrapolated to no smearing. In those the program solves a few k-points and interpolates to the rest, which isn't its default, and the search's trials take a coarser mesh. The other cells' meshes are about as dense. The other methods are such single points on r²SCAN+rVV10's lowest structures, scaled to their own volume of TiSi2: rev-vdW-DF2 (390 eV, lengths × 1.0059) and RPBE+D4 (390 eV, lengths × 0.9936). Neighbours are an element's atoms up to 1.25 times as far as its nearest. A segregation energy is a form's energy less that of the guest's lowest form in the perfect crystal, so a negative one means that the interface binds it. Whether the guest would dissolve or precipitate isn't tested.", "known_errors": "In our tests on 6 cases at interfaces, twice the area moved the lowest segregation energy by 0.04 eV on average (8% of the mean size, and at most 0.11 eV), and the change in the work of separation by 0.07 eV on average (8% of the mean size, and at most 0.18 eV). Harder searches on other potentials found a form over 0.05 eV lower, in the bulk or at the interface, in none of 20 random cases, and on the faces in 4 of 20. None of those tests had a compound wire or SiO2. ", "lab_check": "Too few measurements could be compared to pass or fail our segregation energies at interfaces. Against the only one, a loosely measured enthalpy at Al's interface with Al₂O₃, r²SCAN bound the guest too weakly, by 57% of the measured size.", "clean_interface": {"method": "r²SCAN+rVV10", "surface_cells_of_wire_and_partner": [1, 4], "angle_between_their_shortest_lattice_vectors_deg": 0.1, "wire_strain_percent": 0, "partner_principal_strains_percent": [-2.8, -3.4], "wire_thickness_A": 16.0, "partner_thickness_A": 6.6, "wire_atoms_in_a_full_layer": 9, "wire_atoms_added_at_the_interface": 0, "wires_outer_layers": [{"atoms": 1, "spacing_from_the_partners_first_layer_A": 2.15}, {"atoms": 8, "spacing_from_the_partners_first_layer_A": 3.26}], "pairs_across_the_interface": {"Si-C": {"shortest_A": 3.19}, "Ti-C": {"shortest_A": 2.44, "within_2.83_A": {"pairs_per_nm2": 10.2, "mean_A": 2.48}}}, "parted_face": "The faces keep the interface's own arrangement or number of atoms, so they aren't both perfect.", "work_of_adhesion_against_a_perfect_face_J_m2": 0.44, "work_of_parting_one_layer_within_the_wire_J_m2": 3.76, "found_by": "learned potentials' searches over translations and the number of the wire's formula units, with the lowest forms relaxed in r²SCAN+rVV10. The orientation and termination were chosen, and the interface was kept sharp.", "antisites": "The clean interface already has Si on a site of the crystal's Ti (2.0 Å from the plane). Sites here are named by their atoms in the clean cell. So a guest or vacancy in such an atom's place is really on the other sublattice, and its binding includes that antisite's removal, while the other element in its place restores the crystal's order."}, "in_the_perfect_crystal": [{"form": "off its site, with one Si site left empty 1.7 Å away", "r²SCAN+rVV10": {"site_without_the_guest": {"neighbours": "5 Si at a mean 2.65 Å and 5 Ti at a mean 2.66 Å", "Voronoi_volume_A3": 13.9}, "guest_off_that_site_A": 1.7, "guest_to_neighbours_A": {"Si": [1.92, 1.92, 1.94], "Ti": [2.46, 2.54, 2.55, 2.63]}, "guest_Voronoi_volume_A3": 11.6, "largest_move_of_the_host_A": 0.22, "guest_Bader_charge_e": -2.53}}], "at_the_interface": [{"form": "in place of Si, 1.6 Å from the plane (the roomiest site)", "such_places_per_nm2": 1.7, "r²SCAN+rVV10": {"site_without_the_guest": {"neighbours": "5 Si at a mean 2.84 Å, 3 Ti at a mean 2.59 Å and 9 C at a mean 3.70 Å", "Voronoi_volume_A3": 18.5}, "guest_off_that_site_A": 0.98, "guest_to_neighbours_A": {"Si": [1.86], "Ti": [2.05, 2.08, 2.14]}, "guest_Voronoi_volume_A3": 15.2, "largest_move_of_the_host_A": 0.36, "guest_Bader_charge_e": -1.96, "segregation_energy_eV": -2.2}}, {"form": "in place of Si, 2.4 Å from the plane", "such_places_per_nm2": 1.7, "r²SCAN+rVV10": {"site_without_the_guest": {"neighbours": "2 Si at a mean 2.37 Å and 5 Ti at a mean 2.68 Å", "Voronoi_volume_A3": 17.4}, "guest_off_that_site_A": 0.67, "guest_to_neighbours_A": {"Si": [1.93, 1.96], "Ti": [2.18, 2.39, 2.4, 2.59]}, "guest_Voronoi_volume_A3": 13.1, "largest_move_of_the_host_A": 0.46, "guest_Bader_charge_e": -2.31, "segregation_energy_eV": -1.94}}, {"form": "in place of Si, 1.5 Å from the plane", "such_places_per_nm2": 1.7, "r²SCAN+rVV10": {"site_without_the_guest": {"neighbours": "4 Si at a mean 2.70 Å, 4 Ti at a mean 2.67 Å and 9 C at a mean 3.65 Å", "Voronoi_volume_A3": 16.7}, "guest_off_that_site_A": 1.09, "guest_to_neighbours_A": {"Si": [1.88], "Ti": [2.07, 2.08, 2.17]}, "guest_Voronoi_volume_A3": 14.4, "largest_move_of_the_host_A": 0.49, "guest_Bader_charge_e": -1.93, "segregation_energy_eV": -1.32}}, {"form": "in place of Si, 3.8 Å from the plane", "such_places_per_nm2": 1.7, "r²SCAN+rVV10": {"site_without_the_guest": {"neighbours": "5 Si at a mean 2.55 Å and 4 Ti at a mean 2.67 Å", "Voronoi_volume_A3": 13.7}, "guest_off_that_site_A": 0.59, "guest_to_neighbours_A": {"Si": [1.89, 2.0, 2.03], "Ti": [2.31, 2.39, 2.55]}, "guest_Voronoi_volume_A3": 10.4, "largest_move_of_the_host_A": 0.97, "guest_Bader_charge_e": -2.27, "segregation_energy_eV": -1.18}}, {"form": "off its site, 1.6 Å from the plane, with one Si site left empty 1.7 Å away", "such_places_per_nm2": 1.7, "r²SCAN+rVV10": {"site_without_the_guest": {"neighbours": "4 Si at a mean 2.68 Å and 3 Ti at a mean 2.58 Å", "Voronoi_volume_A3": 17.4}, "guest_off_that_site_A": 1.74, "guest_to_neighbours_A": {"Si": [1.86, 1.92], "Ti": [2.08, 2.12]}, "guest_Voronoi_volume_A3": 14.1, "largest_move_of_the_host_A": 0.85, "guest_Bader_charge_e": -2.22, "segregation_energy_eV": -1.06}}, {"form": "in place of Si, 3.6 Å from the plane (the tightest site)", "such_places_per_nm2": 1.7, "r²SCAN+rVV10": {"site_without_the_guest": {"neighbours": "5 Si at a mean 2.58 Å and 5 Ti at a mean 2.68 Å", "Voronoi_volume_A3": 13.5}, "guest_off_that_site_A": 0.86, "guest_to_neighbours_A": {"Si": [1.99, 2.01], "Ti": [2.16, 2.36, 2.47, 2.49]}, "guest_Voronoi_volume_A3": 11.8, "largest_move_of_the_host_A": 0.33, "guest_Bader_charge_e": -1.97, "segregation_energy_eV": -0.44}}], "lowest_form": {"segregation_energy_eV": {"r²SCAN+rVV10": -2.2, "rev-vdW-DF2": -2.04, "RPBE+D4": -2.32}, "agreement": "The methods agree on the sign. In r²SCAN+rVV10, rev-vdW-DF2 and RPBE+D4 the interface binds the guest. They span 0.28 eV, or 12% of the largest."}, "cohesion": {"method": "The cell is parted between its two materials by 13 Å of vacuum, with a dipole correction, and relaxed. The change in the work of separation is the guest's energy on the faces less that in its lowest form at the interface (Rice and Wang's measure), so a positive one strengthens it and a negative one embrittles it. This is ideal brittle parting, with no plasticity, and it matters only as far as the guest gathers there. r²SCAN+rVV10 relaxed 3 of the potential's forms on the faces. The two materials stay joined at the cell's second interface.", "lab_check": "This sort missed its lab check, of the sign of a guest's effect on adhesion. With the guest in the lowest form that counted on either face, r²SCAN (in some cases r²SCAN+rVV10) had the right sign in 12 of 13 cases where it lowers a measured adhesion, and in 6 of 11 where it raises one (3 of 11 before we found values on oxides' faces unsound, and stopped counting them). With the guest kept on the wire's face those were 9 of 13 and 9 of 11. Most of the measurements are loose, and a bare face can be far more reactive than a real one.", "doubts": ["Some of these results are doubtful; see the notes after them."], "with_the_guest_on_the_face_of_the_wire": {"form": "in place of Si, in the outermost plane of the face of TiSi2", "r²SCAN+rVV10": {"site_without_the_guest": {"neighbours": "3 Si at a mean 2.78 Å and 4 Ti at a mean 2.63 Å"}, "guest_off_that_site_A": 1.0, "guest_to_neighbours_A": {"Si": [1.82], "Ti": [2.0, 2.14, 2.22, 2.34]}, "largest_move_of_the_host_A": 1.32, "guest_Bader_charge_e": -2.23, "change_in_work_function_eV": -0.34, "segregation_energy_eV": -2.81}, "change_in_work_of_separation_eV_per_guest": {"r²SCAN+rVV10": -0.61, "rev-vdW-DF2": -0.6, "RPBE+D4": -0.7}, "at_this_coverage": {"r²SCAN+rVV10": {"J_m2": -0.17, "percent_of_the_clean_work": -29.7}}, "agreement": "The methods agree on the sign. In r²SCAN+rVV10, rev-vdW-DF2 and RPBE+D4 it lowers the work of this parting, which may not be the easiest. They span 0.10 eV, or 14% of the largest."}, "with_the_guest_on_the_face_of_the_other_material": "No form there counted, so there's no value, though that parting may be the easier one.", "notes_on_the_results": {"doubts": ["So its faces are metastable, and the value of a guest that disturbs them is unsure by up to about 0.4 eV."]}}, "structure": {"about": "The lowest form at the interface, relaxed in r²SCAN+rVV10, in Å, from the guest outwards. The interface is normal to z.", "cell": [[7.103, 4.125, 0.0], [-7.145, 4.125, 0.0], [0.772, -0.391, 22.646]], "atoms": "C 0.00 0.00 0.00; Si 0.06 1.86 0.02; Ti 2.04 0.10 -0.03; Ti -2.07 0.26 -0.09; Ti 0.07 0.24 -2.13; C -0.35 0.47 3.18; C 0.84 -0.22 3.12; Si -2.25 -1.08 -2.23; Si 0.21 -2.45 -2.31; Si 2.43 -1.28 -2.12; C -1.53 -0.22 3.17; Si 2.38 1.47 -2.23; Si -2.32 1.62 -2.20; C 2.02 0.45 2.97; Si 0.02 2.85 -2.27; Si 2.67 -2.52 0.09; C -0.36 1.84 3.17; C 0.85 -1.59 3.23; C -1.53 -1.60 3.15; Si 0.14 -3.85 -0.45; C -0.34 -2.28 3.22; Si -3.45 -1.94 -0.39; C 2.02 1.84 2.92; C 0.82 2.53 3.05; C -2.72 0.47 3.17; C -1.55 2.53 3.24; C 2.04 -2.28 3.23; C 3.21 -0.23 3.07; Si 1.31 -0.48 -4.33; Si -1.16 0.86 -4.32; C -2.73 1.84 3.25; C -2.70 -2.29 3.05; C 3.22 -1.59 3.22; Ti -1.11 -1.88 -4.33; C -0.34 -3.65 3.21; C -3.91 -0.22 3.08; Si 4.81 -1.32 -0.10; Ti 1.26 2.25 -4.35; Ti -4.68 0.14 -2.14; C -3.90 -1.60 2.98; Ti 4.84 0.26 -2.06; Ti -5.15 -0.72 1.02; C 4.40 0.47 3.09; Si -3.48 -0.48 -4.30; Si 3.61 0.84 -4.27; Ti -3.53 2.25 -4.32; C -5.10 0.47 3.15; C 5.59 -0.22 3.20; C -0.33 0.48 6.49; Si -1.08 -0.48 -6.45; C -0.32 -0.90 6.51; Si 1.21 0.84 -6.45; C 0.85 1.16 6.46; C 0.87 -1.59 6.50; C -1.52 1.16 6.48; C 2.04 0.48 6.43; C 2.05 -0.90 6.45; C -1.51 -1.59 6.48; Ti 1.27 -1.88 -6.46; Ti -1.13 2.25 -6.44; C 0.85 2.54 6.45; C -2.70 0.48 6.43; C -2.70 -0.90 6.42; C -6.29 -0.22 3.14; C -1.53 2.54 6.48; C 0.88 -2.96 6.48; C -0.34 3.23 6.48; C 3.23 1.16 6.40; C -1.50 -2.96 6.48; Si -1.14 -3.27 -6.45; Si -5.89 0.84 -4.34; C 3.24 -1.59 6.43; Si -3.53 0.86 -6.45; Si 6.01 -0.46 -4.31; Si 3.67 -0.48 -6.44; C -0.31 -3.65 6.50; Ti -3.48 -1.88 -6.43; C -3.89 1.16 6.42; C -3.88 -1.59 6.39; C 4.42 0.48 6.43; C 4.43 -0.90 6.45; C -5.08 0.48 6.42; C -5.07 -0.90 6.40; Si 0.04 -1.20 -8.58; Si 0.10 1.57 -8.57; Si -5.83 -0.49 -6.47; Ti -2.31 0.19 -8.57; Ti 2.44 0.19 -8.57; Si -2.26 -2.55 -8.57; Si -2.36 2.93 -8.57; Si -4.70 -1.20 -8.57; Si -0.48 0.53 9.84; Si -4.65 1.57 -8.57; Ti -0.34 -2.26 9.79; Si 2.16 -0.93 9.84; Ti 2.02 1.86 9.80; Si -2.61 -0.92 9.83; Ti -2.73 1.87 9.80; Si -0.24 3.19 9.84; Si 4.28 0.54 9.84; Ti 0.07 0.19 -10.74; Si 0.10 -2.54 -10.70; Si -2.32 -1.20 -10.70; Si 2.44 -1.21 -10.69; Si -2.30 1.59 -10.69; Si 0.04 2.92 -10.69; Si 2.45 1.58 -10.69; Ti -7.06 0.19 -8.57; Si -5.20 0.52 9.84; Ti -4.68 0.19 -10.73; Ti 4.82 0.19 -10.74"}, "run_times": ["r²SCAN+rVV10 stresses of the perfect crystal, for its lattice, in the DFT code (6 atoms): 131 s on 16 vCPUs (AMD EPYC).", "relaxations with the learned potential PET-MAD, which propose the guest's sites, 3 runs (96 to 111 atoms): 85 to 408 s each on 16 vCPUs (AMD EPYC, Intel Xeon).", "r²SCAN+rVV10 relaxation, 25 runs (96 to 111 atoms): 55 to 828 s each on 8 vCPUs (AMD EPYC, AMD EPYC 9755, Intel Xeon).", "r²SCAN+rVV10 single point, with a search for lower electronic states, in the DFT code, 12 runs (96 to 111 atoms): 318 to 3,099 s each on 8 vCPUs (AMD EPYC, AMD EPYC 9755, Intel Xeon).", "rev-vdW-DF2 stresses of the perfect crystal, for its lattice, in the DFT code (6 atoms): 64 s on 16 vCPUs (AMD EPYC).", "rev-vdW-DF2 single point, with a search for lower electronic states, in the DFT code, 7 runs (96 to 111 atoms): 220 to 668 s each on 8 vCPUs (AMD EPYC, Intel Xeon).", "RPBE+D4 stresses of the perfect crystal, for its lattice, in the DFT code (6 atoms): 67 s on 16 vCPUs (AMD EPYC).", "RPBE+D4 single point, with a search for lower electronic states, in the DFT code, 7 runs (96 to 111 atoms): 184 to 485 s each on 8 vCPUs (AMD EPYC, AMD EPYC 9755, Intel Xeon)."]}